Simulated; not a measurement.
{"formula": "ZrIn2Sb", "space_group": "P4mm", "property": "plasma frequency and Fermi velocity", "method": {"name": "r²SCAN", "program": "The DFT code and BoltzTraP2 26.3.1", "known_error": "In our tests on 28 metals, its plasma frequencies missed the measured ones by 13% in the median and were mostly too high, most of all in the magnets Fe and FeSn, at 1.7 and 2.6 times the measured."}, "notes": ["BoltzTraP2 interpolated the bands from 495 irreducible k-points. The sums over the Fermi surface are at 300 K, without spin–orbit coupling. The plasma frequency is Drude's, unscreened. All electrons are taken to have one mean free path λ, which isn't calculated. Correlations that make electrons heavier are left out."], "structure": {"cell": {"a": 3.897, "c": 6.259}, "sites": [["Zr", "1a", 0, 0, 0], ["In", "1a", 0, 0, 0.4965], ["In", "1b", 0.5, 0.5, 0.7291], ["Sb", "1b", 0.5, 0.5, 0.2079]], "relaxed_in": "r²SCAN", "starting_structure": "a calculated one from the Alexandria database"}, "values": {"plasma_frequency_eV": 4.46, "rms_fermi_velocity_1e5_m_per_s": 6.7, "resistivity_times_mean_free_path_1e-16_ohm_m2": 18.0, "lowest_plasma_frequency_eV": 4.28, "highest_plasma_frequency_eV": 4.79, "resistivity_times_mean_free_path_along_best_axis_1e-16_ohm_m2": 17.3, "resistivity_times_mean_free_path_along_worst_axis_1e-16_ohm_m2": 18.4}, "ground_state": {"method": "r²SCAN", "program": "dft", "energy_above_hull_meV_per_atom": 113, "magnetic_order": "none"}, "notes_on_the_results": {"notes": ["The plasma frequency is 4.28 eV in the ab plane and 4.79 along c, with a root mean square of 4.46. On their own k-mesh, these sums have 0.40 states per eV and atom at the Fermi level.", "The resistivity times λ is 18.4 × 10⁻¹⁶ Ω m² in the ab plane and 17.3 along c, with a harmonic mean of 18.0."]}, "run_times": {"this_property": ["r²SCAN single point with band energies, 5 runs (4 atoms, 490 k-points): from 21 s (bands at 84 k-points) to 37 s (bands at 320 k-points) on 4 vCPUs (Intel Xeon), summing to 2.4 min.", "BoltzTraP2, band interpolation and Boltzmann transport, 3 runs (4 atoms, 4 bands): from 8 s (84 irreducible k-points) to 9 s (495 irreducible k-points) on 4 vCPUs (Intel Xeon), summing to 26 s.", "Together these used 11 vCPU-minutes."]}}